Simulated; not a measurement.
{"formula": "PtCuSb4", "space_group": "P2_1/c", "property": "electric field gradients and quadrupole couplings", "method": {"name": "r²SCAN", "program": "dft", "known_error": "These runs use's own PAW data, which differ from the ground state's."}, "notes": ["The gradients are for atoms at rest. Vzz is the tensor's principal value of largest size. A coupling is the size of eQVzz/h, for the isotope's tabulated quadrupole moment Q (Stone, IAEA, INDC(NDS)-0833, 2021). A site's number counts its element's sites in the structure's order.", "Spin–orbit coupling is left out, which can move the gradients at and beside Pt and Sb. In our tests it moved some heavy elements' by next to nothing, and Bi's in Bi₂Se₃ by over half.", "We haven't compared a gradient at Pt with measurement, so the known error doesn't cover it."], "caution": "Some of these results are doubtful; see the notes after them.", "values": {"sites": {"Pt": {"Vzz_1e21_V_per_m2": -4.61, "asymmetry": 0.75, "Vzz_axis": "at 61° to its shortest bond (to Sb)"}, "Cu": {"Vzz_1e21_V_per_m2": -1.17, "asymmetry": 0.22, "isotope": "63Cu", "quadrupole_coupling_size_MHz": 6.24, "highest_NQR_line_MHz": 3.14}, "Sb1": {"Vzz_1e21_V_per_m2": 4.9, "asymmetry": 0.85, "isotope": "121Sb", "quadrupole_coupling_size_MHz": 64.3, "highest_NQR_line_MHz": 17.4}, "Sb2": {"Vzz_1e21_V_per_m2": -5.22, "asymmetry": 0.5, "isotope": "121Sb", "quadrupole_coupling_size_MHz": 68.6, "highest_NQR_line_MHz": 19.7}}}, "structure": {"cell": {"a": 6.469, "b": 6.501, "c": 6.495, "beta": 89.76}, "sites": [["Pt", "2a", 0, 0, 0], ["Cu", "2d", 0.5, 0, 0.5], ["Sb", "4e", 0.1278, 0.1249, 0.6257], ["Sb", "4e", 0.3744, 0.6302, 0.6268]], "relaxed_in": "r²SCAN", "starting_structure": "a calculated one from the Alexandria database"}, "ground_state": {"method": "r²SCAN", "program": "dft", "energy_above_hull_meV_per_atom": 74, "magnetic_order": "none"}, "notes_on_the_results": {"notes": ["At Pt, a coarser mesh of k-points changes the gradient by 7%.", "By Löwdin's projections in the DFT code, Pt's d orbitals hold 8.97 electrons, and dxy + dx²−y² − (dxz + dyz)/2 − dz² is −0.07, with z along the axis of Vzz. These counts move charge from anions to cations, so they compare only between sites with like neighbours, and to about 0.03 electron. A positive imbalance makes Vzz more positive, but uneven p orbitals, which aren't counted, often outweigh it.", "The gradient at Pt is what is left of large parts that cancel.", "At Cu, Sb1 and Sb2, a coarser mesh of k-points may change the gradient by up to a quarter, or by 0.04 × 10²¹ V/m² where it is small.", "Where the asymmetry is near 1, Vzz's sign and axis say little."]}, "run_times": {"this_property": ["r²SCAN single point with electric field gradients (12 atoms, 686 k-points): 94 s on 16 vCPUs (Intel Xeon).", "r²SCAN single point with electric field gradients on a coarser k-mesh as a check (12 atoms, 320 k-points): 95 s on 4 vCPUs (Intel Xeon).", "r²SCAN single point (12 atoms, 320 k-points): 27 s on 16 vCPUs (Intel Xeon).", "Together these used 39 vCPU-minutes."]}}